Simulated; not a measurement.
{"material": "amorphous Er₀.₉Si₀.₁O₁.₁₃N₀.₂₈ on GaN", "family": "amorphous insulators on GaN and silicon carbide", "design": {"channel": "GaN", "host": "Er", "guest": "Si", "share": 0.1, "nitrogen": 0.2}, "what": "one cell of amorphous Er₀.₉Si₀.₁O₁.₁₃N₀.₂₈", "formula": "Er38N12O47Si4", "method": "Quenched from the melt with the learned potential PET-MAD, which also gave the vibrations, and relaxed with its cell in r²SCAN (our DFT code). The gap with vibrations is from one snapshot, so its difference from the gap at rest is noisy. A gap is at Γ. It passes over one filled level for every 20 anions, and up to as many empty ones that are spread over fewer than ten atoms. The optical permittivity is from r²SCAN in VASP.", "check_against_measurements": {"summary": "Barriers for holes were compared with 18 photoemission values from three groups, mostly of simple oxides on GaN. A change of insulator within one group's values was 0.63 eV off, against 1.03 eV for predicting no change, but among the metal oxides alone it was hardly better than predicting no change. Barriers for electrons failed the same check (1.6 eV off, no better than no change), and oxynitrides, the interface's own dipole and the other properties are unchecked.", "properties": {"barrier for holes": {"bar": "missed, with an error in a change of 0.63 eV, where 0.5 was allowed and predicting no change gives 1.03", "least_change_taken_as_resolved": "0.65 eV"}}, "failed": {"barrier for electrons": "an error in a change of 1.63 eV, against a bar of 0.50 and 1.60 for predicting no change"}}, "known_limit": "Against 12 measured cases on GaN and SiC, ten of this method's conduction edges were within about 0.8 eV, as often high as low. MgO's was about 3 eV too low, and that of an oxide of Al and Ti 1.5 eV too high. So a change in the barrier for electrons between insulators was no better than predicting none. Where our DFT code holds a lanthanide's 4f shell in the core, it uses pslibrary's PAW files with an added f projector. That projector was set by agreement with VASP, so a repeat in VASP isn't wholly independent.", "caveats": ["The learned potential treated Er as Y. DFT has Er with its 4f shell in the core, so the edges leave out any 4f levels.", "By our own rule, a cell is partly crystallised if its cations' strongest Bragg peak is over half a perfect crystal's. Glassy ones have 0.15 to 0.4 of it, and some lie between.", "The hybrid's gaps of these glasses can miss those of real films by about 2 eV either way. Silica's is 9.9 eV against a measured 8.9 (Afanas'ev and Stesmans, 2000), and MgO's barriers on GaN are 2.3 eV for holes and 0.1 for electrons, against a measured 1.2 and 2.8 (Supardan and colleagues, 2019)."], "quench_ps": 13.8, "partly_crystallised": false, "density_g_cm3": 8.118, "optical_permittivity_zz": 4.033, "gap_ev": {"r2scan": 2.558, "hse06": 3.322, "dielectric_dependent_pbe0": 4.027, "dielectric_dependent_pbe0_with_vibrations": 3.907}, "cations": {"Er": {"anions_around": 5.763, "median_bond_angstrom": 2.257}, "Si": {"anions_around": 4.0, "median_bond_angstrom": 1.681}}, "largest_force_left_ev_angstrom": 0.035, "structure_from_learned_potential": {"lattice_angstrom": [[11.665, 0.0, 0.0], [0.0, 11.665, 0.0], [0.0, 0.0, 11.665]], "sites_fractional": [["O", 0.1307, 0.3352, 0.6137], ["Er", 0.1564, 0.3777, 0.3113], ["Er", 0.6692, 0.5815, 0.3251], ["Er", 0.87, 0.1634, 0.8963], ["O", 0.2732, 0.9088, 0.3665], ["O", 0.0177, 0.3576, 0.9767], ["Si", 0.326, 0.8591, 0.2475], ["Er", 0.3981, 0.0076, 0.032], ["Er", 0.0054, 0.1934, 0.634], ["Er", 0.3794, 0.6572, 0.4283], ["O", 0.05, 0.8819, 0.9418], ["N", 0.6052, 0.3104, 0.5673], ["Er", 0.2709, 0.7455, 0.9843], ["Er", 0.5951, 0.6285, 0.6347], ["O", 0.8702, 0.7193, 0.1632], ["O", 0.574, 0.5992, 0.1512], ["O", 0.7474, 0.0379, 0.3624], ["O", 0.2181, 0.0213, 0.8849], ["Er", 0.3309, 0.0777, 0.4701], ["N", 0.311, 0.5631, 0.0079], ["Er", 0.577, 0.2481, 0.9789], ["Er", 0.354, 0.8084, 0.6808], ["O", 0.8633, 0.7579, 0.8189], ["O", 0.651, 0.7436, 0.9576], ["N", 0.5023, 0.639, 0.8143], ["Er", 0.3965, 0.5185, 0.1684], ["O", 0.0155, 0.566, 0.6952], ["Er", 0.6713, 0.1479, 0.5052], ["O", 0.6916, 0.1988, 0.8345], ["Er", 0.632, 0.5501, 0.971], ["N", 0.9251, 0.0093, 0.2055], ["O", 0.0488, 0.4908, 0.4296], ["Er", 0.5621, 0.7923, 0.1493], ["O", 0.5296, 0.8619, 0.7757], ["O", 0.4838, 0.366, 0.1092], ["N", 0.4715, 0.1069, 0.8872], ["O", 0.9808, 0.2848, 0.2977], ["Er", 0.9419, 0.1132, 0.3632], ["O", 0.7771, 0.4266, 0.2715], ["Si", 0.2584, 0.3292, 0.6762], ["N", 0.3257, 0.4575, 0.6449], ["Er", 0.8308, 0.8217, 0.9892], ["Er", 0.8558, 0.9108, 0.7054], ["O", 0.0043, 0.8022, 0.3592], ["Si", 0.0737, 0.0125, 0.8795], ["O", 0.7047, 0.01, 0.6272], ["Er", 0.8794, 0.3945, 0.4211], ["O", 0.2338, 0.8601, 0.1411], ["O", 0.377, 0.7258, 0.2517], ["Er", 0.6136, 0.8816, 0.4881], ["O", 0.3296, 0.224, 0.6076], ["N", 0.9977, 0.0478, 0.7601], ["Er", 0.1722, 0.2328, 0.9852], ["N", 0.5356, 0.5473, 0.4557], ["O", 0.5583, 0.4051, 0.8658], ["O", 0.7717, 0.2209, 0.0635], ["O", 0.892, 0.3011, 0.7567], ["N", 0.2584, 0.2959, 0.8188], ["O", 0.5339, 0.1278, 0.1269], ["Er", 0.1109, 0.8713, 0.4968], ["O", 0.3306, 0.2486, 0.3692], ["O", 0.7949, 0.4695, 0.9803], ["O", 0.4389, 0.9319, 0.211], ["O", 0.7572, 0.5299, 0.702], ["O", 0.5105, 0.0453, 0.4722], ["Er", 0.7161, 0.0788, 0.1746], ["Er", 0.8335, 0.8596, 0.28], ["Er", 0.8779, 0.3694, 0.1246], ["Er", 0.6228, 0.0265, 0.8004], ["N", 0.9897, 0.806, 0.6216], ["Er", 0.8709, 0.6564, 0.5999], ["Er", 0.3845, 0.4831, 0.8381], ["O", 0.6535, 0.7788, 0.3301], ["Er", 0.6925, 0.3509, 0.7252], ["O", 0.2363, 0.7099, 0.5448], ["Er", 0.3299, 0.1117, 0.7653], ["O", 0.296, 0.9745, 0.6268], ["O", 0.7203, 0.7661, 0.5959], ["Er", 0.9259, 0.4748, 0.8402], ["Si", 0.5283, 0.7669, 0.8812], ["O", 0.0378, 0.6059, 0.931], ["Er", 0.0884, 0.9887, 0.1212], ["N", 0.0342, 0.107, 0.9845], ["O", 0.8366, 0.5917, 0.4238], ["O", 0.863, 0.2228, 0.507], ["O", 0.3008, 0.499, 0.3485], ["O", 0.2361, 0.3517, 0.1393], ["O", 0.7845, 0.9811, 0.8856], ["Er", 0.3845, 0.2303, 0.1945], ["O", 0.48, 0.7671, 0.5487], ["O", 0.0399, 0.491, 0.1937], ["O", 0.2577, 0.1124, 0.1145], ["Er", 0.1321, 0.4955, 0.037], ["Er", 0.9755, 0.6314, 0.2959], ["Er", 0.0523, 0.7349, 0.7946], ["N", 0.4423, 0.8218, 0.9865], ["O", 0.2386, 0.7401, 0.8052], ["Er", 0.4425, 0.378, 0.4975], ["O", 0.0761, 0.0678, 0.485], ["O", 0.7097, 0.9047, 0.1257], ["Er", 0.1544, 0.5374, 0.578]]}, "structure_after_r2scan": {"lattice_angstrom": [[11.289, -0.056, -0.384], [-0.056, 11.69, 0.01], [-0.384, 0.01, 11.466]], "sites_fractional": [["O", 0.1179, 0.3334, 0.5705], ["Er", 0.1654, 0.3768, 0.3159], ["Er", 0.6693, 0.5828, 0.3407], ["Er", 0.8563, 0.1644, 0.9034], ["O", 0.29, 0.8684, 0.3676], ["O", 0.0206, 0.3601, 0.9779], ["Si", 0.3372, 0.8458, 0.2409], ["Er", 0.397, 0.0058, 0.0343], ["Er", 0.9989, 0.2222, 0.6718], ["Er", 0.3746, 0.6664, 0.4211], ["O", 0.0328, 0.8868, 0.9476], ["N", 0.6032, 0.3102, 0.5636], ["Er", 0.2786, 0.7376, 0.9875], ["Er", 0.5998, 0.6484, 0.6362], ["O", 0.8634, 0.7248, 0.155], ["O", 0.5816, 0.5922, 0.158], ["O", 0.7515, 0.0317, 0.3679], ["O", 0.2101, 0.0128, 0.8927], ["Er", 0.3202, 0.08, 0.4681], ["N", 0.3201, 0.5557, 0.0031], ["Er", 0.5715, 0.2473, 0.9824], ["Er", 0.3588, 0.8037, 0.6815], ["O", 0.8579, 0.7621, 0.814], ["O", 0.6564, 0.7333, 0.9638], ["N", 0.4964, 0.6457, 0.8034], ["Er", 0.4039, 0.5098, 0.1717], ["O", 0.0171, 0.5699, 0.6992], ["Er", 0.6732, 0.152, 0.501], ["O", 0.6781, 0.2066, 0.8335], ["Er", 0.634, 0.5459, 0.9831], ["N", 0.9289, 0.0116, 0.2146], ["O", 0.0567, 0.4972, 0.4206], ["Er", 0.573, 0.7843, 0.1474], ["O", 0.5422, 0.8617, 0.7755], ["O", 0.4945, 0.3597, 0.1195], ["N", 0.4558, 0.1098, 0.8858], ["O", 0.9847, 0.2825, 0.3013], ["Er", 0.9571, 0.1123, 0.3738], ["O", 0.8062, 0.4514, 0.2673], ["Si", 0.241, 0.317, 0.6594], ["N", 0.3164, 0.4441, 0.6481], ["Er", 0.8313, 0.8282, 0.9878], ["Er", 0.8463, 0.9152, 0.703], ["O", 0.0053, 0.7777, 0.3601], ["Si", 0.0619, 0.0155, 0.8865], ["O", 0.6929, 0.0169, 0.6243], ["Er", 0.8969, 0.3923, 0.4288], ["O", 0.2391, 0.8631, 0.1304], ["O", 0.3817, 0.7108, 0.232], ["Er", 0.6091, 0.8926, 0.4724], ["O", 0.3221, 0.2141, 0.6051], ["N", 0.9823, 0.0581, 0.7639], ["Er", 0.1698, 0.2339, 0.9836], ["N", 0.5349, 0.5564, 0.4675], ["O", 0.5487, 0.4088, 0.871], ["O", 0.7695, 0.2197, 0.0673], ["O", 0.8782, 0.3144, 0.7679], ["N", 0.1961, 0.2649, 0.7889], ["O", 0.5341, 0.1247, 0.1279], ["Er", 0.1208, 0.8574, 0.4911], ["O", 0.3275, 0.2551, 0.3712], ["O", 0.7977, 0.4683, 0.9867], ["O", 0.4543, 0.9195, 0.2145], ["O", 0.7554, 0.5393, 0.7129], ["O", 0.5075, 0.0544, 0.4534], ["Er", 0.7223, 0.0743, 0.1787], ["Er", 0.8433, 0.8575, 0.2824], ["Er", 0.8889, 0.3646, 0.1283], ["Er", 0.6077, 0.0377, 0.7903], ["N", 0.9941, 0.8188, 0.6235], ["Er", 0.8718, 0.6671, 0.6041], ["Er", 0.3839, 0.4987, 0.8311], ["O", 0.6634, 0.7734, 0.3306], ["Er", 0.6802, 0.3609, 0.7297], ["O", 0.2406, 0.7028, 0.5469], ["Er", 0.3033, 0.0997, 0.7615], ["O", 0.2976, 0.9669, 0.6238], ["O", 0.7245, 0.782, 0.5889], ["Er", 0.9163, 0.49, 0.8446], ["Si", 0.5332, 0.7675, 0.881], ["O", 0.042, 0.6138, 0.9368], ["Er", 0.0937, 0.994, 0.1314], ["N", 0.0306, 0.1102, 0.994], ["O", 0.8389, 0.5822, 0.4416], ["O", 0.8734, 0.22, 0.5117], ["O", 0.3118, 0.4983, 0.3478], ["O", 0.2436, 0.3508, 0.1412], ["O", 0.7726, 0.9879, 0.8832], ["Er", 0.3919, 0.2284, 0.2027], ["O", 0.4801, 0.7781, 0.5437], ["O", 0.0474, 0.4896, 0.1914], ["O", 0.2626, 0.1123, 0.1203], ["Er", 0.137, 0.495, 0.0401], ["Er", 0.9556, 0.6139, 0.2864], ["Er", 0.0515, 0.7441, 0.8], ["N", 0.447, 0.823, 0.9824], ["O", 0.2412, 0.7391, 0.806], ["Er", 0.4368, 0.386, 0.498], ["O", 0.1214, 0.0432, 0.4378], ["O", 0.7112, 0.9067, 0.1226], ["Er", 0.1517, 0.5412, 0.581]]}, "run_times": ["r²SCAN and HSE06 on the channel's crystal in our DFT code (4 atoms): 11 s on 16 vCPUs (Intel Xeon).", "melt, quench and vibrations of the glass with PET-MAD, 6 runs (101 atoms): 1,414 to 2,026 s each on 4 vCPUs (AMD EPYC).", "r²SCAN relaxation of the glass in our DFT code, 6 runs (101 atoms): 133 to 715 s each on 16 vCPUs (AMD EPYC, Intel Xeon).", "levels of the glass in our DFT code, once with HSE06 and twice with dielectric-dependent PBE0, 6 runs (101 atoms): 257 to 422 s each on 16 vCPUs (AMD EPYC, Intel Xeon).", "melt and quench of the insulator on the channel with PET-MAD, 10 runs (282 atoms): 724 to 2,826 s each on 16 vCPUs (AMD EPYC, Intel Xeon).", "r²SCAN relaxation of the stack in our DFT code, 10 runs (372 atoms): 563 to 1,812 s each on 16 vCPUs (AMD EPYC, Intel Xeon)."]}